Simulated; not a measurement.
{"formula": "Sn(PO4)F", "space_group": "Pnma", "property": "phonon spectrum", "method": {"name": "harmonic phonons by finite displacements in r²SCAN", "program": "The DFT code for the forces and phonopy 4.13 for the interpolation, with our own scripts for the force constants and sums", "known_error": "In our tests of r²SCAN on insulators without moments, the highest optical frequency at Γ, without any longitudinal shift, was typically 1.3% from the measured one (91 crystals) and the entropy at 298 K 1.2% (62), with nine in ten within about 6 and 4%, but one soft polar mode was 30% too low."}, "notes": ["The force constants are from frozen waves at 8 distinct wavevectors, on a superlattice that is at least 12 Å across.", "The LO–TO splitting is from Born charges and ε∞ found by perturbation theory with r²SCAN.", "The optical frequencies at Γ are without the shift of the longitudinal modes.", "The sums over the modes are given whether or not the crystal survives to each temperature, and leave out anharmonicity and thermal expansion.", "An instability between the calculated wavevectors could be missed, as could a weak one to a uniform strain.", "The Debye temperature is that of a Debye spectrum with the same mean frequency, and can lie far from the usual one, which rests on the sound waves.", "The dispersion's lines are in the reciprocal axes of the conventional cell, and run from Γ up to the wave that doubles the primitive cell. A point with * is interpolated, which is least sure for the lowest branches, and can make a real mode imaginary. At ζ = 0 the longitudinal modes have their shift for that direction.", "Wavevectors q are in the reciprocal axes of the conventional cell.", "The values leave out spin–orbit coupling.", "The remaining notes are on the crystal's structure and ground state.", "The gap in r²SCAN is typically 20 to 30% too narrow, by our tests."], "structure": {"cell": {"a": 7.731, "b": 6.4, "c": 7.254}, "sites": [["Sn", "4c", 0.1264, 0.25, 0.248], ["P", "4c", 0.3732, 0.25, 0.6285], ["O", "4c", 0.0399, 0.25, 0.9872], ["O", "4c", 0.2111, 0.25, 0.5077], ["O", "8d", 0.1284, 0.5607, 0.2575], ["F", "4c", 0.3775, 0.25, 0.1536]], "relaxed_in": "r²SCAN", "starting_structure": "a calculated one from the Materials Project"}, "values": {"has_imaginary_modes": false, "highest_frequency_cm-1": 1204, "optical_frequencies_at_gamma_cm-1": [37, 72, 78, 85, 93, 105, 105, 120, 123, 125, 127, 141, 147, 148, 152, 162, 180, 182, 187, 198, 203, 210, 210, 218, 220, 248, 257, 265, 266, 282, 286, 287, 297, 324, 330, 334, 347, 358, 361, 364, 369, 423, 431, 445, 453, 457, 470, 471, 473, 494, 495, 496, 497, 541, 546, 553, 565, 603, 606, 609, 615, 617, 619, 622, 633, 1017, 1033, 1046, 1053, 1059, 1062, 1064, 1064, 1066, 1066, 1067, 1075, 1088, 1135, 1161, 1178], "highest_longitudinal_frequency_at_gamma_cm-1": 1204, "frequencies_at_zone_boundary_cm-1": {"q = (1/2, 0, 1/2)": [35, 35, 70, 70, 72, 72, 105, 105, 110, 110, 126, 126, 133, 133, 144, 144, 155, 155, 170, 170, 185, 185, 191, 191, 214, 214, 215, 215, 258, 258, 261, 261, 301, 301, 309, 309, 323, 323, 326, 326, 350, 350, 364, 364, 429, 429, 449, 449, 462, 462, 471, 471, 495, 495, 511, 511, 544, 544, 558, 558, 606, 606, 612, 612, 628, 628, 629, 629, 1030, 1030, 1055, 1055, 1062, 1062, 1068, 1068, 1068, 1068, 1069, 1069, 1125, 1125, 1187, 1187], "q = (0, 0, 1/2)": [52, 52, 58, 58, 63, 63, 82, 82, 92, 92, 112, 112, 128, 128, 148, 148, 159, 159, 168, 168, 193, 193, 200, 200, 207, 207, 216, 216, 254, 254, 278, 278, 280, 280, 291, 291, 334, 334, 347, 347, 361, 361, 365, 365, 429, 429, 449, 449, 462, 462, 484, 484, 494, 494, 497, 497, 543, 543, 560, 560, 587, 587, 613, 613, 621, 621, 643, 643, 1025, 1025, 1049, 1049, 1066, 1066, 1066, 1066, 1071, 1071, 1080, 1080, 1123, 1123, 1194, 1194], "q = (0, 1/2, 1/2)": [52, 52, 63, 63, 80, 80, 122, 122, 138, 138, 140, 140, 155, 155, 161, 161, 174, 174, 176, 176, 188, 188, 192, 192, 227, 227, 242, 242, 256, 256, 278, 278, 283, 283, 293, 293, 341, 341, 349, 349, 350, 350, 373, 373, 399, 399, 404, 404, 466, 466, 477, 477, 489, 489, 496, 496, 525, 525, 525, 525, 589, 589, 631, 631, 632, 632, 639, 639, 1006, 1006, 1024, 1024, 1063, 1063, 1071, 1071, 1079, 1079, 1089, 1089, 1151, 1151, 1197, 1197], "q = (1/2, 0, 0)": [54, 54, 61, 61, 82, 82, 90, 90, 117, 117, 123, 123, 123, 123, 134, 134, 166, 166, 171, 171, 181, 181, 197, 197, 209, 209, 220, 220, 251, 251, 264, 264, 309, 309, 314, 314, 318, 318, 331, 331, 349, 349, 366, 366, 426, 426, 450, 450, 462, 462, 475, 475, 493, 493, 525, 525, 543, 543, 559, 559, 597, 597, 609, 609, 626, 626, 637, 637, 1022, 1022, 1048, 1048, 1062, 1062, 1066, 1066, 1071, 1071, 1081, 1081, 1143, 1143, 1171, 1171], "q = (0, 1/2, 0)": [59, 59, 86, 86, 97, 97, 114, 114, 126, 126, 128, 128, 157, 157, 161, 161, 175, 175, 176, 176, 178, 178, 197, 197, 220, 220, 254, 254, 265, 265, 275, 275, 289, 289, 291, 291, 335, 335, 342, 342, 351, 351, 377, 377, 394, 394, 408, 408, 464, 464, 474, 474, 489, 489, 497, 497, 520, 520, 530, 530, 612, 612, 617, 617, 626, 626, 637, 637, 1008, 1008, 1031, 1031, 1061, 1061, 1067, 1067, 1081, 1081, 1092, 1092, 1156, 1156, 1193, 1193], "q = (1/2, 1/2, 1/2)": [78, 78, 78, 78, 117, 117, 117, 117, 135, 135, 135, 135, 157, 157, 157, 157, 175, 175, 175, 175, 185, 185, 185, 185, 232, 232, 232, 232, 269, 269, 269, 269, 308, 308, 308, 308, 323, 323, 323, 323, 363, 363, 363, 363, 399, 399, 399, 399, 467, 467, 467, 467, 497, 497, 497, 497, 524, 524, 524, 524, 619, 619, 619, 619, 632, 632, 632, 632, 1020, 1020, 1020, 1020, 1058, 1058, 1058, 1058, 1086, 1086, 1086, 1086, 1174, 1174, 1174, 1174], "q = (1/2, 1/2, 0)": [82, 82, 82, 82, 118, 118, 118, 118, 130, 130, 130, 130, 160, 160, 160, 160, 176, 176, 176, 176, 185, 185, 185, 185, 231, 231, 231, 231, 262, 262, 262, 262, 312, 312, 312, 312, 326, 326, 326, 326, 365, 365, 365, 365, 398, 398, 398, 398, 469, 469, 469, 469, 498, 498, 498, 498, 524, 524, 524, 524, 607, 607, 607, 607, 639, 639, 639, 639, 1014, 1014, 1014, 1014, 1068, 1068, 1068, 1068, 1087, 1087, 1087, 1087, 1173, 1173, 1173, 1173]}, "dispersion_cm-1": {"(ζ, 0, 0)": {"ζ = 0": [0, 0, 0, 37, 72, 78, 85, 93, 105, 106, 120, 123, 125, 127, 141, 147, 148, 152, 180, 182, 187, 198, 198, 203, 210, 210, 218, 220, 248, 257, 265, 266, 286, 287, 297, 316, 324, 330, 334, 347, 358, 361, 364, 369, 423, 431, 445, 453, 457, 470, 471, 473, 494, 495, 497, 541, 542, 546, 553, 565, 606, 609, 611, 615, 617, 622, 630, 633, 1017, 1033, 1046, 1055, 1059, 1063, 1064, 1066, 1066, 1067, 1075, 1088, 1135, 1150, 1161, 1184], "ζ = 1/4*": [30, 33, 50, 64, 80, 84, 86, 90, 105, 110, 112, 115, 123, 139, 140, 146, 146, 157, 177, 179, 190, 191, 193, 202, 209, 209, 219, 220, 248, 257, 259, 269, 291, 297, 303, 321, 321, 327, 336, 339, 348, 360, 363, 369, 424, 429, 447, 452, 458, 467, 472, 475, 491, 496, 508, 538, 542, 545, 555, 563, 600, 602, 607, 616, 622, 624, 632, 637, 1018, 1029, 1047, 1051, 1060, 1061, 1065, 1067, 1068, 1072, 1074, 1087, 1137, 1148, 1164, 1180], "ζ = 1/2": [54, 54, 61, 61, 82, 82, 90, 90, 117, 117, 123, 123, 123, 123, 134, 134, 166, 166, 171, 171, 181, 181, 197, 197, 209, 209, 220, 220, 251, 251, 264, 264, 309, 309, 314, 314, 318, 318, 331, 331, 349, 349, 366, 366, 426, 426, 450, 450, 462, 462, 475, 475, 493, 493, 525, 525, 543, 543, 559, 559, 597, 597, 609, 609, 626, 626, 637, 637, 1022, 1022, 1048, 1048, 1062, 1062, 1066, 1066, 1071, 1071, 1081, 1081, 1143, 1143, 1171, 1171]}, "(0, ζ, 0)": {"ζ = 0": [0, 0, 0, 37, 72, 78, 85, 93, 105, 105, 120, 123, 125, 127, 141, 147, 150, 152, 162, 180, 182, 187, 198, 203, 210, 218, 220, 248, 257, 258, 265, 266, 282, 286, 287, 297, 324, 330, 336, 347, 358, 361, 364, 369, 423, 445, 453, 457, 470, 471, 473, 475, 494, 495, 496, 497, 541, 546, 553, 565, 603, 606, 609, 615, 617, 619, 622, 633, 1017, 1033, 1046, 1053, 1059, 1063, 1064, 1064, 1066, 1066, 1075, 1088, 1135, 1161, 1178, 1204], "ζ = 1/4*": [35, 41, 68, 85, 97, 102, 105, 114, 114, 115, 118, 129, 131, 145, 147, 157, 162, 165, 166, 181, 182, 187, 187, 200, 201, 211, 231, 255, 258, 261, 267, 271, 284, 288, 288, 296, 328, 332, 341, 343, 351, 358, 371, 374, 414, 428, 428, 447, 462, 468, 472, 474, 491, 492, 496, 497, 524, 531, 538, 547, 608, 612, 614, 617, 620, 623, 628, 638, 1017, 1019, 1024, 1048, 1057, 1062, 1063, 1068, 1074, 1082, 1087, 1088, 1145, 1159, 1183, 1201], "ζ = 1/2": [59, 59, 86, 86, 97, 97, 114, 114, 126, 126, 128, 128, 157, 157, 161, 161, 175, 175, 176, 176, 178, 178, 197, 197, 220, 220, 254, 254, 265, 265, 275, 275, 289, 289, 291, 291, 335, 335, 342, 342, 351, 351, 377, 377, 394, 394, 408, 408, 464, 464, 474, 474, 489, 489, 497, 497, 520, 520, 530, 530, 612, 612, 617, 617, 626, 626, 637, 637, 1008, 1008, 1031, 1031, 1061, 1061, 1067, 1067, 1081, 1081, 1092, 1092, 1156, 1156, 1193, 1193]}, "(0, 0, ζ)": {"ζ = 0": [0, 0, 0, 37, 72, 78, 85, 93, 105, 105, 120, 123, 125, 127, 141, 147, 148, 152, 162, 180, 184, 187, 198, 203, 210, 210, 218, 220, 248, 257, 265, 266, 282, 286, 287, 297, 324, 334, 346, 358, 361, 364, 369, 375, 423, 431, 445, 453, 457, 470, 471, 494, 494, 496, 497, 498, 541, 546, 553, 565, 603, 606, 612, 615, 617, 619, 626, 633, 1017, 1033, 1052, 1053, 1059, 1063, 1064, 1066, 1066, 1067, 1075, 1088, 1109, 1161, 1178, 1199], "ζ = 1/4*": [28, 36, 38, 39, 74, 75, 85, 94, 97, 101, 113, 117, 123, 127, 139, 148, 155, 162, 166, 172, 186, 191, 201, 203, 205, 215, 215, 217, 248, 253, 271, 273, 281, 283, 285, 296, 333, 338, 341, 355, 357, 364, 368, 371, 425, 430, 446, 452, 458, 466, 476, 491, 494, 496, 497, 497, 542, 545, 555, 563, 594, 595, 609, 612, 620, 627, 636, 637, 1020, 1031, 1051, 1051, 1063, 1064, 1066, 1066, 1068, 1071, 1074, 1086, 1111, 1144, 1187, 1197], "ζ = 1/2": [52, 52, 58, 58, 63, 63, 82, 82, 92, 92, 112, 112, 128, 128, 148, 148, 159, 159, 168, 168, 193, 193, 200, 200, 207, 207, 216, 216, 254, 254, 278, 278, 280, 280, 291, 291, 334, 334, 347, 347, 361, 361, 365, 365, 429, 429, 449, 449, 462, 462, 484, 484, 494, 494, 497, 497, 543, 543, 560, 560, 587, 587, 613, 613, 621, 621, 643, 643, 1025, 1025, 1049, 1049, 1066, 1066, 1066, 1066, 1071, 1071, 1080, 1080, 1123, 1123, 1194, 1194]}}, "density_of_states": {"bin_width_cm-1": 100, "percent_of_modes": [7, 21, 13, 12, 13, 7, 9, 0, 0, 0, 14, 5, 0]}, "mean_frequency_cm-1": 465, "mean_frequency_by_element_cm-1": {"Sn": 218, "P": 655, "O": 518, "F": 312}, "debye_temperature_of_the_mean_frequency_K": 893, "widest_gap_cm-1": 363, "branch_groups": [{"branches": 44, "range_cm-1": [0, 377], "kinetic_energy_percent": {"O": 50, "Sn": 24, "F": 19}}, {"branches": 16, "range_cm-1": [394, 565], "kinetic_energy_percent": {"O": 58, "F": 23, "P": 12}}, {"branches": 8, "range_cm-1": [587, 643], "kinetic_energy_percent": {"O": 63, "P": 33}}, {"branches": 12, "range_cm-1": [1006, 1093], "kinetic_energy_percent": {"O": 75, "P": 24}}, {"branches": 4, "range_cm-1": [1109, 1204], "kinetic_energy_percent": {"O": 66, "P": 33}}], "zero_point_energy_meV_per_atom": 86.6, "vibrational_free_energy_meV_per_atom": {"50 K": 86, "100 K": 85, "200 K": 76, "298 K": 61, "600 K": -17, "1000 K": -173}, "vibrational_entropy_J_per_K_mol_atoms": {"50 K": 1.3, "100 K": 4.7, "200 K": 11.7, "298 K": 17.7, "600 K": 31.4, "1000 K": 43.0}, "isochoric_heat_capacity_J_per_K_mol_atoms": {"50 K": 2.8, "100 K": 7.2, "200 K": 13.3, "298 K": 16.9, "600 K": 21.8, "1000 K": 23.6}, "isochoric_specific_heat_at_298_K_J_per_g_K": 0.507, "mean_on_site_force_constant_N_per_m": {"Sn": 488, "P": 1023, "O": 372, "F": 134}, "rms_displacement_along_one_axis_at_298_K_Å": {"Sn": 0.07, "P": 0.073, "O": 0.109, "F": 0.107}, "rms_displacement_along_one_axis_at_0_K_Å": {"Sn": 0.032, "P": 0.04, "O": 0.061, "F": 0.062}, "rms_displacement_by_axis_at_298_K_Å": {"Sn": {"a": 0.066, "b": 0.064, "c": 0.08}, "P": {"a": 0.083, "b": 0.064, "c": 0.072}, "O": {"a": 0.12, "b": 0.111, "c": 0.095}, "F": {"a": 0.073, "b": 0.136, "c": 0.104}}}, "ground_state": {"method": "r²SCAN", "program": "dft", "energy_above_hull_meV_per_atom": 0, "magnetic_order": "none"}, "notes_on_the_results": {"notes": ["The zone's boundary is listed only where a wave doubles the cell. The softest mode there has 44% of its kinetic energy on Sn, 38% on O and 10% on F, and moves the atoms mostly along b."]}, "run_times": {"this_property": ["r²SCAN single point (28 atoms, 32 k-points): 22 s on 4 vCPUs (AMD EPYC).", "r²SCAN single point, 109 runs: from 7 s (28 atoms, 32 k-points) to 24 s (56 atoms, 16 k-points) on 16 vCPUs (AMD EPYC), summing to 28 min.", "r²SCAN DFPT permittivity and Born charges with their ground state (28 atoms, 36 k-points, further k-points of its own for the field's response): 42 s on 4 vCPUs (AMD EPYC 9R45).", "phonopy, phonon spectrum and thermal properties from given force constants (28 atoms): 7 s on 4 vCPUs (AMD EPYC).", "phonopy, phonon density of states from given force constants (28 atoms): 3 s on 4 vCPUs (AMD EPYC).", "phonopy, phonon dispersion from given force constants (28 atoms): 3 s on 4 vCPUs (AMD EPYC).", "Together these used 7.6 vCPU-hours."]}}